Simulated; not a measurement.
{"series": "Guests making the same hops into vacancies of amorphous NbN, in which only the guest changes", "guest": "Ti", "host": "amorphous NbN", "what": "One Ti atom on a site of Nb, hopping into a vacancy of that site's element beside it. A real glass needn't diffuse by vacancies, which can close up, above all when it's warm.", "method": "Plane-wave PAW DFT in our DFT code, in neutral cells at the host's own lattice, with a Gaussian smearing of 0.1 eV and no vibrational terms. r²SCAN relaxed the atoms to about 0.025 eV/Å, and ran climbing-image elastic bands to 0.06, at the one k-point (¼, ¼, ¼) and without the program's default test that a top has only one unstable direction. Its energies are single points with a search for lower electronic states, on a shifted 2×2×2 mesh, with a smooth cutoff centred on 510 eV, and are extrapolated to no smearing. PBEsol and RPBE have the same structures, scaled to the host's volume in that functional, with no relaxation or search of their own, so a very low barrier can come out negative. They start from r²SCAN's state, or for a foreign guest from V to Ni afresh, with a moment on it.", "search": "The learned potential PET-MAD-S 1.6 tried 24 random vacancies, each with up to three of its nearest like atoms. 23 stayed open at both ends of a hop with a barrier, and each took its easiest such hop. r²SCAN ran 12 of them for the host's own atom, and these are among those that it confirmed. So they aren't a fair sample of all its sites, and probably favour that atom over a guest. A guest starts from that atom's band. The potential also relaxed three bowed paths for it, and r²SCAN ran the lowest that went another way, if that was about as low. Other neighbours' hops, and the vacancy's way back round the guest, weren't tried.", "definitions": "The substitution energy is that of exchanging a host atom for the guest, with both elements as reservoirs. It and the binding count from any lower state to which the host relaxed once its atom was put back (host_settled_by_eV). A vacancy's formation energy is against its own element too. The binding is positive where the guest makes the vacancy cheaper to form. The barrier is the path's top over its start. The activation over the host's own atom is the guest's barrier, less that atom's on the same hop and less the binding. An element's reference is its crystal, relaxed in each functional: hexagonal close-packed Ti; body-centred cubic Nb. A rate is (kT/h) exp(−barrier/kT), with that prefactor assumed, for a guest that is already at the start. It ignores the hop back, and so is no rate of diffusion. Neighbours lie within 0.45 Å of the sum of the two covalent radii. Charges and volumes are Bader's, and are null where the program warned of unstable basins at or beside the guest, and for Be, whose charges proved erratic. Moments are Hirshfeld's, and in a host that is otherwise no magnet a small one on the cell alone may be an artefact. atoms_near lists those within 3.6 Å of the guest, by their x, y and z from it in Å. band is at the one k-point, and gives each image's distance of the guest from its start in Å, and its energy in eV. Of the other bands, an unfinished one was usually stopped as too high, so its top is no saddle, and one to no well ends under 0.05 eV below its top. band's_warnings are the program's own codes. estimated_change_at_a_relaxed_volume_eV comes from the pressures and the bulk modulus, and isn't included in any value.", "lab_check": "This sort of host hasn't been checked. In metallic glasses, changes between guests in the main method's mean activation over the host's own atom missed those in measured activation energies of diffusion by 105% of their size.", "known_errors": "Sites differ, and one guest's barriers in one host scatter by a median 60% of their mean. A missed path leaves a barrier too high. Twice as many bowed paths from another seed moved 48 barriers by a mean of 0.000 eV (0.0% of their mean size). Going from the one k-point to the mesh moved 1309 barriers of voids and vacancies by a mean of 0.05 eV (5% of their mean size), and a 3×3×3 mesh then moved 16 voids' barriers by a mean of 0.02 eV (1% of their mean size). VASP's r²SCAN, on the same structures, differed from 23 barriers by a mean of 0.005 eV (0.5% of their mean size). The test of a top's order left 13 voids' barriers unchanged, 12 of them in metallic glasses. Three more, in trial cells of nitrides, gave no comparison, as the repeat found a lower start. No larger cell was tried.", "the_host": {"cells": "3 periodic cells with no surface, chosen from four or five for a low energy and no strong Bragg peak, though so small a cell can be partly ordered or demixed. Learned potentials quenched them from the melt (NEP89, under 1 GPa, at about 100 K/ps; PET-MAD-S 1.6 at about 200 K/ps), with springs to keep hot anions from pairing. The learned PET-MAD-S 1.6 annealed each briefly and kept whichever of 500 or more local disturbances, swaps of unlike atoms among them, lowered it, and r²SCAN relaxed it to about zero stress. Such a glass can still settle further, and a deposited film can be more porous, less pure or crystalline.", "atoms_in_a_cell": {"N": 56, "Nb": 56}, "in_r²SCAN_without_spin": {"density_g_cm3": 7.47, "one_cell's_rough_bulk_modulus_GPa": 240, "states_at_the_Fermi_level_per_eV_and_atom": 0.36, "mean_Bader_charges_e": {"N": -1.64, "Nb": 1.64}}}, "over_the_hops": {"on_Nb_sites": {"substitution_energy_eV": {"count": 4, "mean": {"r²SCAN": -1.03, "PBEsol": -1.0, "RPBE": -0.97}, "r²SCAN's_range": [-1.15, -0.91], "r²SCAN's_standard_error": 0.06, "methods'_agreement_beyond_0.05_eV": {"on_each_member's_sign": {"agree": 4, "disagree": 0}, "on_each_pair's_order": {"agree": 5, "disagree": 0, "too_close_to_tell": 1}}}, "binding_to_the_vacancy_eV": {"count": 4, "mean": {"r²SCAN": 0.01, "PBEsol": -0.06, "RPBE": 0.0}, "r²SCAN's_range": [-0.1, 0.08], "r²SCAN's_standard_error": 0.04, "methods'_agreement_beyond_0.05_eV": {"on_each_member's_sign": {"agree": 1, "disagree": 0, "too_close_to_tell": 3}, "on_each_pair's_order": {"agree": 4, "disagree": 0, "too_close_to_tell": 2}}}, "barrier_eV": {"count": 4, "mean": {"r²SCAN": 1.04, "PBEsol": 1.11, "RPBE": 1.08}, "r²SCAN's_range": [0.24, 1.83], "r²SCAN's_standard_error": 0.41, "methods'_agreement_beyond_0.05_eV": {"on_each_member's_sign": {"agree": 4, "disagree": 0}, "on_each_pair's_order": {"agree": 4, "disagree": 0, "too_close_to_tell": 2}}}, "activation_over_the_host's_own_atom_eV": {"count": 4, "mean": {"r²SCAN": -0.39, "PBEsol": -0.37, "RPBE": -0.36}, "r²SCAN's_range": [-0.67, 0.04], "r²SCAN's_standard_error": 0.15, "methods'_agreement_beyond_0.05_eV": {"on_each_member's_sign": {"agree": 3, "disagree": 0, "too_close_to_tell": 1}, "on_each_pair's_order": {"agree": 6, "disagree": 0}}}}}, "hops": [{"hop": 1, "cell": 1, "between_sites_of": "Nb", "barrier_eV": {"r²SCAN": 1.67, "PBEsol": 1.78, "RPBE": 1.72}, "end_over_start_eV": {"r²SCAN": 0.07, "PBEsol": 0.12, "RPBE": 0.06}, "substitution_energy_eV": {"r²SCAN": -0.91, "PBEsol": -0.89, "RPBE": -0.86}, "binding_to_the_vacancy_eV": {"r²SCAN": 0.05, "PBEsol": 0.02, "RPBE": 0.03}, "activation_over_the_host's_own_atom_eV": {"r²SCAN": -0.38, "PBEsol": -0.33, "RPBE": -0.39}, "barrier_of_the_host's_own_atom_eV": {"r²SCAN": 2.01, "PBEsol": 2.09, "RPBE": 2.08}, "vacancy's_formation_energy_with_no_guest_eV": {"r²SCAN": 2.14, "PBEsol": 2.45, "RPBE": 1.7}, "log10_of_the_hop's_rate_per_s": {"100 °C": {"r²SCAN": -9.7, "PBEsol": -11.1, "RPBE": -10.4, "spread": 1.4}, "400 °C": {"r²SCAN": 0.6, "PBEsol": -0.2, "RPBE": 0.2, "spread": 0.8}}, "in_r²SCAN": {"with_no_vacancy": {"distance_from_the_site_Å": 0.0, "neighbours": {"N": {"count": 5, "shortest_Å": 2.12, "mean_Å": 2.18}, "Nb": {"count": 11, "shortest_Å": 2.83, "mean_Å": 3.11}}, "charge_e": 1.56, "volume_Å³": 9.2, "moment_μB": 0.0}, "at_the_start": {"neighbours": {"N": {"count": 5, "shortest_Å": 1.98, "mean_Å": 2.15}, "Nb": {"count": 10, "shortest_Å": 2.9, "mean_Å": 3.15}}, "charge_e": 1.68, "volume_Å³": 9.3, "moment_μB": 0.0, "atoms_near": "N 1.17 0.88 1.33; N -0.75 -1.02 1.66; N -0.41 1.95 -0.81; N 0.83 -1.84 -0.78; N -0.85 -0.26 -2.21; Nb -2.16 1.89 0.45; Nb -0.50 0.90 2.72; Nb -2.69 -0.96 0.73; Nb -0.15 -2.89 0.84; Nb 1.28 -0.96 -2.61; Nb 1.02 2.90 0.54; Nb -1.35 -2.22 -1.76; Nb 1.03 1.90 -2.46; N -3.22 0.48 -0.90; Nb -1.95 1.69 -2.37"}, "at_the_top": {"neighbours": {"N": {"count": 5, "shortest_Å": 1.98, "mean_Å": 2.21}, "Nb": {"count": 7, "shortest_Å": 2.66, "mean_Å": 3.22}}, "charge_e": 1.79, "volume_Å³": 9.6, "moment_μB": 0.0, "atoms_near": "N 0.05 0.61 1.89; N -0.24 -2.08 -0.30; N 1.44 0.05 -1.63; N -1.49 1.59 -0.32; N 1.33 2.17 -0.28; Nb -0.14 1.71 -2.03; Nb -0.17 2.64 1.11; Nb 0.03 -1.21 -2.60; N -1.97 -0.61 -2.01; Nb 1.49 -2.80 0.52; N 2.92 -1.35 0.35; N -1.96 -1.33 2.28"}, "moving_most_across_the_top": "the guest", "at_the_end": {"neighbours": {"N": {"count": 5, "shortest_Å": 1.99, "mean_Å": 2.06}, "Nb": {"count": 9, "shortest_Å": 2.97, "mean_Å": 3.1}}, "charge_e": 1.8, "volume_Å³": 8.7, "moment_μB": 0.0}, "jump_Å": 2.88, "neighbours_left_behind": 10, "other_atoms_that_moved_over_1_Å": [], "band": [[0.0, 0.0], [0.1, -0.03], [0.2, 0.25], [0.8, 1.46], [1.3, 1.7], [1.8, 1.46], [2.2, 0.73], [2.7, 0.4], [2.8, 0.1], [2.9, 0.14], [2.9, 0.1]], "band's_warnings": ["neb_end_point"], "moved_with_spin": false, "rise_in_the_cell's_pressure_from_start_to_top_GPa": -0.26, "estimated_change_at_a_relaxed_volume_eV": {"barrier": -0.01}}}, {"hop": 2, "cell": 1, "between_sites_of": "Nb", "barrier_eV": {"r²SCAN": 0.24, "PBEsol": 0.34, "RPBE": 0.42}, "end_over_start_eV": {"r²SCAN": -0.7, "PBEsol": -0.7, "RPBE": -0.67}, "substitution_energy_eV": {"r²SCAN": -1.1, "PBEsol": -1.06, "RPBE": -1.01}, "binding_to_the_vacancy_eV": {"r²SCAN": 0.01, "PBEsol": -0.07, "RPBE": -0.03}, "activation_over_the_host's_own_atom_eV": {"r²SCAN": -0.53, "PBEsol": -0.49, "RPBE": -0.45}, "barrier_of_the_host's_own_atom_eV": {"r²SCAN": 0.76, "PBEsol": 0.9, "RPBE": 0.91}, "vacancy's_formation_energy_with_no_guest_eV": {"r²SCAN": 1.62, "PBEsol": 2.1, "RPBE": 1.29}, "log10_of_the_hop's_rate_per_s": {"100 °C": {"r²SCAN": 9.7, "PBEsol": 8.3, "RPBE": 7.2, "spread": 2.5}, "400 °C": {"r²SCAN": 11.4, "PBEsol": 10.6, "RPBE": 10.0, "spread": 1.4}}, "in_r²SCAN": {"with_no_vacancy": {"distance_from_the_site_Å": 0.1, "neighbours": {"N": {"count": 5, "shortest_Å": 2.06, "mean_Å": 2.15}, "Nb": {"count": 10, "shortest_Å": 2.81, "mean_Å": 3.04}}, "charge_e": 1.57, "volume_Å³": 9.2, "moment_μB": 0.0}, "at_the_start": {"neighbours": {"N": {"count": 5, "shortest_Å": 1.99, "mean_Å": 2.17}, "Nb": {"count": 9, "shortest_Å": 2.89, "mean_Å": 3.07}}, "charge_e": 1.66, "volume_Å³": 9.3, "moment_μB": 0.0, "atoms_near": "N -1.08 -0.17 -1.66; N 0.69 1.86 -0.40; N -1.68 -0.33 1.09; N 2.11 0.05 0.87; N 1.70 -0.45 -1.79; Nb 0.41 1.53 -2.42; Nb 2.30 -1.84 -0.11; Nb -2.54 -1.49 -0.55; Nb -1.14 1.13 2.53; Nb 0.13 -1.96 -2.30; N 0.63 -2.53 1.55; Nb 1.57 2.03 1.62; Nb 1.36 -0.85 2.62; N -1.45 2.63 1.00; Nb 2.87 1.17 -0.82; Nb -1.30 -1.86 2.58"}, "at_the_top": {"neighbours": {"N": {"count": 5, "shortest_Å": 1.95, "mean_Å": 2.15}, "Nb": {"count": 10, "shortest_Å": 2.82, "mean_Å": 3.23}}, "charge_e": 1.77, "volume_Å³": 9.1, "moment_μB": 0.0, "atoms_near": "N -0.70 -0.58 -1.73; N -1.35 -0.90 1.12; N 1.26 1.50 -0.58; N -1.02 1.85 0.74; N 2.39 -0.45 0.72; Nb -0.81 0.78 2.58; Nb 0.83 1.01 -2.57; Nb 2.00 1.53 1.55; Nb -2.14 -1.99 -0.59; N 2.12 -0.96 -1.97; Nb 1.68 -1.33 2.47; Nb -0.06 3.28 -0.70; Nb 3.25 0.60 -0.93; Nb 2.59 -2.30 -0.28; Nb 0.50 -2.49 -2.39; N 1.04 -3.09 1.44; N -3.52 -0.43 -0.51; N -0.66 2.48 -2.51"}, "moving_most_across_the_top": "the guest", "at_the_end": {"neighbours": {"N": {"count": 6, "shortest_Å": 2.05, "mean_Å": 2.15}, "Nb": {"count": 9, "shortest_Å": 2.83, "mean_Å": 3.08}}, "charge_e": 1.86, "volume_Å³": 8.2, "moment_μB": 0.0}, "jump_Å": 2.68, "neighbours_left_behind": 9, "other_atoms_that_moved_over_1_Å": [], "band": [[0.0, 0.0], [0.2, 0.08], [0.7, 0.31], [1.1, 0.05], [1.4, -0.14], [1.7, -0.16], [2.0, -0.15], [2.3, -0.17], [2.6, -0.53], [2.7, -0.63]], "moved_with_spin": false, "rise_in_the_cell's_pressure_from_start_to_top_GPa": -0.54, "estimated_change_at_a_relaxed_volume_eV": {"barrier": -0.03}}}, {"hop": 3, "cell": 2, "between_sites_of": "Nb", "barrier_eV": {"r²SCAN": 1.83, "PBEsol": 1.99, "RPBE": 1.72}, "end_over_start_eV": {"r²SCAN": 1.16, "PBEsol": 1.46, "RPBE": 1.21}, "substitution_energy_eV": {"r²SCAN": -0.95, "PBEsol": -0.9, "RPBE": -0.91}, "binding_to_the_vacancy_eV": {"r²SCAN": 0.08, "PBEsol": 0.03, "RPBE": 0.09}, "activation_over_the_host's_own_atom_eV": {"r²SCAN": -0.67, "PBEsol": -0.62, "RPBE": -0.64}, "barrier_of_the_host's_own_atom_eV": {"r²SCAN": 2.43, "PBEsol": 2.58, "RPBE": 2.27}, "vacancy's_formation_energy_with_no_guest_eV": {"r²SCAN": 0.37, "PBEsol": 0.47, "RPBE": -0.12}, "log10_of_the_hop's_rate_per_s": {"100 °C": {"r²SCAN": -11.8, "PBEsol": -13.9, "RPBE": -10.3, "spread": 3.6}, "400 °C": {"r²SCAN": -0.6, "PBEsol": -1.7, "RPBE": 0.3, "spread": 2.0}}, "in_r²SCAN": {"with_no_vacancy": {"distance_from_the_site_Å": 0.0, "neighbours": {"N": {"count": 6, "shortest_Å": 2.13, "mean_Å": 2.26}, "Nb": {"count": 13, "shortest_Å": 2.69, "mean_Å": 3.3}}, "charge_e": 1.72, "volume_Å³": 9.2, "moment_μB": 0.0}, "at_the_start": {"neighbours": {"N": {"count": 5, "shortest_Å": 2.04, "mean_Å": 2.16}, "Nb": {"count": 11, "shortest_Å": 3.0, "mean_Å": 3.3}}, "charge_e": 1.81, "volume_Å³": 9.5, "moment_μB": 0.0, "atoms_near": "N 1.37 1.23 -0.89; N 0.71 -1.95 -0.20; N -1.77 -0.84 -0.81; N -1.45 1.15 1.25; N 1.35 0.20 1.85; N -1.14 -1.77 1.99; Nb -0.73 -2.44 -1.58; Nb -3.01 0.77 -0.05; Nb 2.39 -1.58 1.23; Nb 2.41 1.85 0.91; Nb 0.03 1.67 2.77; Nb 0.71 1.13 -2.96; Nb 3.09 -0.05 -1.22; Nb -2.00 0.24 -2.69; Nb 0.42 -1.18 3.28; Nb -2.78 -2.19 0.59"}, "at_the_top": {"neighbours": {"N": {"count": 3, "shortest_Å": 1.95, "mean_Å": 1.97}, "Nb": {"count": 8, "shortest_Å": 2.97, "mean_Å": 3.25}}, "charge_e": 1.78, "volume_Å³": 10.6, "moment_μB": 0.0, "atoms_near": "N -1.51 0.50 -1.13; N 1.88 -0.16 -0.59; N -1.12 -0.36 1.60; N -1.52 -2.40 -0.54; Nb 1.18 -0.30 -2.71; Nb -2.88 -0.79 0.17; Nb -1.52 -1.23 -2.34; N -1.25 2.60 1.00; N 0.96 1.87 -2.29; Nb 2.89 0.34 1.26; N 1.58 1.80 2.09; Nb 0.49 0.18 3.14; N 1.90 -1.27 2.28; Nb -2.61 2.06 -0.46"}, "moving_most_across_the_top": "the guest", "at_the_end": {"neighbours": {"N": {"count": 6, "shortest_Å": 1.98, "mean_Å": 2.2}, "Nb": {"count": 10, "shortest_Å": 2.98, "mean_Å": 3.28}}, "charge_e": 1.92, "volume_Å³": 8.7, "moment_μB": 0.0}, "jump_Å": 2.4, "neighbours_left_behind": 9, "other_atoms_that_moved_over_1_Å": [], "band": [[0.0, 0.0], [0.1, 0.41], [0.6, 0.81], [1.1, 1.07], [1.6, 1.72], [2.0, 1.29], [2.2, 0.98], [2.2, 1.06], [2.4, 1.07]], "band's_warnings": ["neb_end_point"], "moved_with_spin": false, "rise_in_the_cell's_pressure_from_start_to_top_GPa": 0.59, "estimated_change_at_a_relaxed_volume_eV": {"barrier": 0.01}}}, {"hop": 4, "cell": 3, "between_sites_of": "Nb", "barrier_eV": {"r²SCAN": 0.41, "PBEsol": 0.35, "RPBE": 0.47}, "end_over_start_eV": {"r²SCAN": -0.25, "PBEsol": -0.07, "RPBE": -0.1}, "substitution_energy_eV": {"r²SCAN": -1.15, "PBEsol": -1.15, "RPBE": -1.09}, "binding_to_the_vacancy_eV": {"r²SCAN": -0.1, "PBEsol": -0.2, "RPBE": -0.1}, "activation_over_the_host's_own_atom_eV": {"r²SCAN": 0.04, "PBEsol": -0.02, "RPBE": 0.06}, "barrier_of_the_host's_own_atom_eV": {"r²SCAN": 0.47, "PBEsol": 0.57, "RPBE": 0.51}, "vacancy's_formation_energy_with_no_guest_eV": {"r²SCAN": 1.53, "PBEsol": 1.88, "RPBE": 1.11}, "log10_of_the_hop's_rate_per_s": {"100 °C": {"r²SCAN": 7.4, "PBEsol": 8.1, "RPBE": 6.5, "spread": 1.6}, "400 °C": {"r²SCAN": 10.1, "PBEsol": 10.5, "RPBE": 9.6, "spread": 0.9}}, "in_r²SCAN": {"with_no_vacancy": {"distance_from_the_site_Å": 0.1, "neighbours": {"N": {"count": 5, "shortest_Å": 2.07, "mean_Å": 2.12}, "Nb": {"count": 9, "shortest_Å": 2.77, "mean_Å": 3.07}}, "charge_e": 1.66, "volume_Å³": 9.0, "moment_μB": 0.0}, "at_the_start": {"neighbours": {"N": {"count": 5, "shortest_Å": 1.98, "mean_Å": 2.1}, "Nb": {"count": 7, "shortest_Å": 2.83, "mean_Å": 3.03}}, "charge_e": 1.79, "volume_Å³": 8.8, "moment_μB": 0.0, "atoms_near": "N 0.84 0.08 -1.79; N -1.76 1.06 -0.55; N -1.08 -1.45 1.12; N 0.04 1.47 1.54; N 1.61 -1.09 0.91; Nb 1.41 0.18 2.44; Nb -2.71 -0.23 0.81; Nb -0.86 1.42 -2.37; Nb 0.04 -1.46 -2.69; Nb 0.56 -2.80 1.35; Nb -1.44 2.81 0.65; Nb -1.94 -2.50 -0.69; N 2.37 2.29 0.35"}, "at_the_top": {"neighbours": {"N": {"count": 5, "shortest_Å": 1.97, "mean_Å": 2.17}, "Nb": {"count": 8, "shortest_Å": 2.77, "mean_Å": 3.18}}, "charge_e": 1.75, "volume_Å³": 9.3, "moment_μB": 0.0, "atoms_near": "N 0.67 -0.30 -1.83; N -0.45 1.02 1.77; N -2.05 0.59 -0.44; N 1.17 -1.55 1.01; N 1.81 1.57 0.42; Nb -1.18 0.96 -2.31; Nb 0.98 -0.32 2.58; N -1.52 -2.03 1.25; Nb -1.85 2.36 0.76; Nb 0.86 2.98 -0.74; Nb -2.99 -0.70 0.89; Nb -0.26 -1.90 -2.58; Nb 0.13 -3.28 1.47"}, "moving_most_across_the_top": "the guest", "at_the_end": {"neighbours": {"N": {"count": 4, "shortest_Å": 1.95, "mean_Å": 2.06}, "Nb": {"count": 9, "shortest_Å": 2.84, "mean_Å": 3.25}}, "charge_e": 1.7, "volume_Å³": 9.7, "moment_μB": 0.0}, "jump_Å": 2.52, "neighbours_left_behind": 8, "other_atoms_that_moved_over_1_Å": [], "band": [[0.0, 0.0], [0.2, 0.08], [0.7, 0.35], [1.1, 0.2], [1.3, 0.16], [1.6, 0.18], [1.9, 0.24], [2.3, -0.09], [2.5, -0.26]], "moved_with_spin": false, "rise_in_the_cell's_pressure_from_start_to_top_GPa": -0.66, "estimated_change_at_a_relaxed_volume_eV": {"barrier": -0.01}}}], "run_times": ["r²SCAN relaxations and elastic bands in our DFT code, for a hop into a vacancy, 3 runs (111 atoms): 34 to 56 s each on one H200.", "searches for lower electronic states, and single points in r²SCAN, PBEsol and RPBE, in our DFT code, 7 runs (111 to 112 atoms): 28 to 86 s each on one H200.", "a search for paths on the learned potential PET-MAD-S 1.6, 4 runs (111 atoms): 578 to 628 s each on 4 vCPUs (AMD EPYC).", "r²SCAN relaxations and elastic bands in our DFT code, for a hop into a vacancy, 5 runs (111 atoms): 30 to 46 s each on one H100.", "searches for lower electronic states, and single points in r²SCAN, PBEsol and RPBE, in our DFT code, 8 runs (111 to 112 atoms): 31 to 99 s each on one H100.", "r²SCAN relaxations in our DFT code, of a guest on the host's site, 4 runs (112 atoms): 94 to 208 s each on 8 vCPUs (AMD EPYC, Intel Xeon).", "r²SCAN relaxation of an element's crystal in our DFT code, 2 runs (1 to 2 atoms): 9 to 12 s each on 8 vCPUs (AMD EPYC).", "PBEsol relaxation of an element's crystal in our DFT code, 2 runs (1 to 2 atoms): 7 to 8 s each on 8 vCPUs (AMD EPYC).", "RPBE relaxation of an element's crystal in our DFT code, 2 runs (1 to 2 atoms): 6 to 8 s each on 8 vCPUs (AMD EPYC)."]}